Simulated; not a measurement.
{"formula": "LaPI", "space_group": "C2/m", "property": "refractive index and optical absorption", "method": {"name": "r²SCAN+rVV10 by independent particles, moved to HSE06's gap, without excitons, local fields, phonons or spin–orbit coupling", "program": "dft", "known_error": "In our tests on 54 crystals with direct gaps over 1.2 eV, it missed the refractive index measured below the gap by 3% on average, while Abbe numbers were about a quarter too high, and absorption near the edge was often only half the measured."}, "notes": ["Local fields would lower the index and the absorption most for light polarised perpendicular to its layers. In our tests on four layered semiconductors, that index less the one within the layers was 0.2 to 0.6 too high, so a large birefringence may be half the real one, and a small one many times too small or of the wrong sign. If p, d or f levels of I form a band edge, spin–orbit coupling mixes them, which can brighten a weak or forbidden transition, though not one that parity forbids, and can shrink the spread between polarisations. r²SCAN+rVV10 misplaces the f levels of La, so the transitions from or to them are unreliable.", "The onsets share the error of HSE06's gap. In our tests on 150 semiconductors to which it gave 1 to 4 eV, HSE06 missed the measured gap by 0.3 eV on average, and was up to about 1 eV too narrow in ionic ones.", "Coordinates of k are in the reciprocal axes of the conventional cell.", "The remaining notes are on the crystal's structure and ground state.", "The gap in r²SCAN+rVV10 is typically 20 to 30% too narrow, by our tests."], "caution": "Some of these results are doubtful; see the notes after them.", "structure": {"cell": {"a": 7.808, "b": 4.956, "c": 11.431, "beta": 107.02}, "sites": [["La", "4i", 0.1678, 0, 0.3299], ["P", "4i", 0.4409, 0, 0.5761], ["I", "4i", 0.2574, 0, 0.8507]], "relaxed_in": "r²SCAN+rVV10", "starting_structure": "a calculated one from the Alexandria database"}, "values": {"refractive_index_at_long_wavelengths": 2.54, "electronic_permittivity": 6.45, "refractive_index_at_589_nm": 2.87, "refractive_index_at_589_nm_by_polarisation": {"at 40° from c": 2.77, "along b": 2.8, "at 23° from a": 3.02}, "birefringence_at_long_wavelengths": 0.136, "birefringence_at_589_nm": 0.253, "abbe_number": null, "onset_of_direct_absorption_at_1_per_μm_eV": 1.94, "onset_above_band_gap_eV": 0.34, "onset_of_direct_absorption_at_10_per_μm_eV": 2.72, "direct_absorption_at_589_nm_per_μm": 1.2, "efficiency_of_an_ideal_solar_cell_0.5_μm_thick_by_direct_absorption_percent": 19.7}, "ground_state": {"method": "r²SCAN+rVV10", "program": "dft", "energy_above_hull_meV_per_atom": 70, "magnetic_order": "none"}, "notes_on_the_results": {"notes": ["Every transition is moved up by 0.49 eV, which makes the least direct gap 1.61 eV, as in HSE06. That is also its band gap, to within 0.02 eV.", "The transition across r²SCAN+rVV10's least direct gap, at the zone-boundary point k = (1, 0, −0.5), is forbidden or nearly so: its Kane energy 2|p|²/m is under 0.01 eV. The first transition at that point whose mean Kane energy is 1 eV or more lies 1.40 eV higher.", "Direct absorption that is under 1 per μm, but can still matter in a thick piece, begins at the least direct gap of 1.61 eV.", "Some polarisation reaches 1 per μm at 1.83 eV, and at 2.21 eV all of them do, a spread of 0.39 eV. The first polarisation lies nearly perpendicular to the bc plane and the last at 24° from c, 59° apart. In between, the strongest absorption falls back to 1.8 per μm, at 2.12 eV.", "Up to 9 eV, the mean ε₂, smoothed by 0.1 eV, has peaks of 7.5 at 3.2 eV, 6.9 at 4.2 eV, 8.6 at 5.4 eV and 6.7 at 7.2 eV.", "Light of 589 nm lies above the direct gap, so the index there is the real part of a complex one, which we haven't tested and which can change fast with the wavelength. The mean index rises by 0.2389 from 656 to 486 nm, for an Abbe number of 7.8, which doesn't count, since the crystal absorbs at or near those wavelengths.", "Sunlight (AM1.5G) offers 25.5 mA/cm² above the band gap of 1.60 eV, of which a film 500 nm thick on a mirror, with no reflection at its front, absorbs 16.6. With only the radiative loss of a perfect absorber with that gap, a film's efficiency would be 19.7%."]}, "run_times": {"this_property": ["HSE06 single point with band energies (6 atoms, 72 k-points, bands at 4 k-points): 31 s on 16 vCPUs (Intel Xeon).", "r²SCAN+rVV10 single point with independent-particle optics (6 atoms, 72 k-points, 36-point k-mesh for the optics, 94 bands, k·p interpolation between the k-points): 73 s on 4 vCPUs (Intel Xeon).", "r²SCAN+rVV10 single point with independent-particle optics (6 atoms, 72 k-points, 1 k-point for the optics, 35 empty bands): 37 s on 4 vCPUs (Intel Xeon).", "Together these used 16 vCPU-minutes."]}}